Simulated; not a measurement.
{"formula": "BaZnBi2", "space_group": "I4/mmm", "property": "plasma frequency and Fermi velocity", "method": {"name": "r²SCAN+rVV10", "program": "The DFT code and BoltzTraP2 26.3.1", "known_error": "In our tests on 28 metals, its plasma frequencies missed the measured ones by 13% in the median and were mostly too high, most of all in the magnets Fe and FeSn, at 1.7 and 2.6 times the measured."}, "caution": "Some of these results are doubtful; see the notes after them.", "values": {"plasma_frequency_eV": null, "rms_fermi_velocity_1e5_m_per_s": null, "resistivity_times_mean_free_path_1e-16_ohm_m2": null}, "structure": {"cell": {"a": 4.607, "c": 23.813}, "sites": [["Ba", "4e", 0, 0, 0.1196], ["Zn", "4d", 0, 0.5, 0.25], ["Bi", "4c", 0, 0.5, 0], ["Bi", "4e", 0, 0, 0.3197]], "relaxed_in": "r²SCAN+rVV10", "starting_structure": "a calculated one from the Materials Project"}, "ground_state": {"method": "r²SCAN+rVV10", "program": "dft", "energy_above_hull_meV_per_atom": 1, "magnetic_order": "none"}, "notes_on_the_results": {"notes": ["BoltzTraP2 interpolated the bands from 1380 irreducible k-points. The sums over the Fermi surface are at 300 K, without spin–orbit coupling. The plasma frequency is Drude's, unscreened. All electrons are taken to have one mean free path λ, which isn't calculated. Correlations that make electrons heavier are left out. The figures below failed a check, so they are only a guide, and aren't given as values.", "The plasma frequency is 3.16 eV in the ab plane and 0.74 along c, with a root mean square of 2.62. The root-mean-square velocity is 7.01 × 10⁵ m/s.", "The resistivity times λ is 46.9 × 10⁻¹⁶ Ω m² in the ab plane and 271 along c, with a harmonic mean of 64.8.", "These figures aren't settled: between the two densest k-meshes that were used, the lowest, the middle and the highest plasma frequency differ by 0.08, 1.17 and 1.17 eV, and their root mean square by 36%.", "These figures fail our check of the slopes at some points, where the interpolated ones are about 34% too shallow."]}, "run_times": {"this_property": ["r²SCAN+rVV10 single point with band energies (8 atoms, 243 k-points, bands at 40 k-points): 34 s on 4 vCPUs (Intel Xeon).", "r²SCAN+rVV10 single point with band energies, 8 runs (8 atoms, 243 k-points): from 11 s (bands at 320 k-points) to 60 s (bands at 528 k-points) on 16 vCPUs, summing to 4.0 min.", "BoltzTraP2, band interpolation and Boltzmann transport, 5 runs (8 atoms, 4 bands): from 5 s (40 irreducible k-points) to 18 s (1,380 irreducible k-points) on 4 vCPUs (AMD EPYC), summing to 46 s.", "Together these used 70 vCPU-minutes."]}}